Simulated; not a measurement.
{"material": "amorphous Si₇₁K₂₉ oxide", "family": "silicate glasses and oxynitrides", "design": {"base": "Si", "second": "K", "second_percent": 29, "third": null, "third_percent": 0, "fourth": null, "fourth_percent": 0, "nitrogen": 0}, "nominal_atomic_percent": {"K": 11.31, "O": 61.01, "Si": 27.68}, "method": "One cell of this glass, which learned potentials quenched from the melt and DFT then relaxed. One cell's values scatter about the glass's. Springs kept the hot anions from pairing. So fast a quench leaves more disorder than a real glass has, and the composition may really crystallise or unmix. VASP then calculated the cells in r²SCAN+rVV10 at one k-point, without spin. A cell counts as relaxed if no force is over 0.15 eV/Å. A learned potential proposes how the ions follow a strain or a field, and directions in which it slides are pinned. That can leave one cell's modulus a fifth too high. The moduli are Voigt's averages, an upper bound. Neighbours are counted within 1.32 times the cation's usual distance to its three nearest anions, and their means are over the cations. The mean bond length averages each kind of bond's median. The formation energy is from the elements' crystals and molecules, whose runs had their own cutoff and k-meshes, with no correction. The electrons' responses are plain r²SCAN's. The spectrum is of independent electrons on a finer mesh, with the empty bands raised by HSE06's shift. Tauc's line is fitted where α is 30,000 to 200,000 per cm, and no gap is given where it ends well below the cells' lowest transitions. The index is at 633 nm, from ε∞ in a finite field, with that spectrum's dispersion.", "check_against_measurements": {"summary": "Against measurements on dense films and bulk glasses of oxides and oxynitrides, this method's mean error, and its root-mean-square error in a change, were: density 1% low and 5% (45 cases); Young's modulus 18% low and 21% (29 cases); index 1% high and 3% (34 cases); dielectric constant κ 3% low and 37% (76 cases); Tauc gap 13% low and 23% (31 cases, and 1 with no value). Over amorphous materials of all sorts, they were 1% high and 2% for 50 bond lengths, and 1% high and 13% for 53 coordination numbers. No formation energy or thermal conductivity was compared.", "properties": {"density": {"bar": "met", "least_change_taken_as_resolved": "12%"}, "Young's modulus": {"bar": "missed, with an error in a change of 21% (23% among films), against a bar of 11% and 64% for predicting no change", "least_change_taken_as_resolved": "26%"}, "refractive index": {"bar": "missed, with an error in a change of 4.1% among films, against a bar of 3.5% and 19% for predicting no change", "least_change_taken_as_resolved": "7%"}, "dielectric constant κ": {"bar": "missed, with an error in a change of 37% (45% among films), against a bar of 15% and 90% for predicting no change", "least_change_taken_as_resolved": "57%"}, "Tauc gap": {"bar": "missed, with an error in a change of 23%, against a bar of 9% and 39% for predicting no change", "least_change_taken_as_resolved": "26%"}, "mean bond length": {"bar": "missed, with an error in a change of 2.7% among films, against a bar of 2% and 22% for predicting no change", "least_change_taken_as_resolved": "4%"}, "mean coordination number": {"bar": "missed, with an error in a change of 13% (15% among films), against a bar of 10% and 69% for predicting no change", "least_change_taken_as_resolved": "17%"}}}, "atoms_in_the_cell": {"K": 12, "O": 62, "Si": 28}, "density_g_per_cm3": 2.292, "youngs_modulus_gpa": 49.152, "mean_coordination": 4.875, "mean_bond_length_angstrom": 2.15, "formation_energy_ev_per_atom": -2.854, "static_dielectric_constant": 5.494, "refractive_index": 1.478, "tauc_gap_ev": 6.101, "bulk_modulus_gpa": 24.884, "shear_modulus_gpa": 20.991, "electronic_dielectric_constant": 2.156, "hse06_gap_between_levels_at_gamma_ev": 5.324, "failures": [], "structure_from_the_learned_potential": {"cubic_cell_side_angstrom": 11.827, "positions_angstrom": {"K": [[8.307, 6.241, 8.139], [7.98, 9.191, 5.382], [2.318, 5.432, 6.18], [8.427, 1.814, 7.614], [3.678, 0.343, 7.098], [1.302, 11.138, 1.662], [11.384, 4.606, 9.264], [0.252, 5.333, 1.57], [11.556, 9.898, 6.686], [6.225, 5.301, 5.331], [10.866, 8.039, 11.622], [2.907, 8.902, 11.573]], "O": [[0.532, 10.259, 11.136], [0.713, 0.746, 6.601], [0.348, 3.266, 5.857], [11.731, 1.827, 1.542], [4.597, 5.12, 8.206], [9.967, 6.506, 3.302], [9.561, 2.953, 5.3], [5.735, 9.385, 10.442], [10.371, 8.046, 5.472], [11.318, 3.694, 3.49], [10.489, 3.344, 11.61], [6.097, 7.693, 6.591], [4.015, 7.648, 8.354], [2.975, 2.711, 2.506], [0.974, 2.307, 11.122], [6.11, 1.921, 11.015], [10.936, 2.237, 8.293], [3.461, 1.827, 10.661], [8.441, 4.405, 3.735], [7.139, 2.573, 2.769], [6.101, 6.89, 9.685], [9.282, 5.382, 10.445], [3.694, 8.918, 6.189], [7.912, 3.345, 11.737], [4.737, 9.856, 3.977], [7.469, 1.623, 4.874], [5.819, 4.231, 10.185], [9.905, 10.321, 10.101], [9.158, 9.921, 7.551], [2.306, 4.11, 9.819], [0.342, 8.659, 2.077], [6.911, 4.007, 7.622], [4.078, 5.001, 2.79], [2.476, 2.063, 5.085], [2.449, 7.069, 2.249], [4.026, 10.524, 1.457], [9.362, 5.108, 1.269], [7.106, 7.725, 0.186], [2.749, 4.555, 0.571], [4.991, 2.371, 8.591], [3.666, 6.244, 10.527], [4.15, 7.218, 4.201], [4.919, 2.188, 4.273], [6.386, 5.174, 0.54], [3.348, 0.228, 3.484], [5.92, 0.101, 3.048], [5.034, 3.218, 0.923], [7.423, 11.023, 9.221], [5.332, 9.944, 7.897], [0.615, 6.877, 4.126], [2.2, 8.986, 4.042], [5.049, 7.189, 1.68], [9.545, 1.852, 3.003], [4.906, 11.799, 9.596], [8.12, 8.543, 9.678], [1.047, 6.124, 11.05], [7.461, 6.54, 2.522], [10.82, 5.422, 5.543], [10.792, 0.649, 11.188], [0.055, 11.6, 8.888], [0.157, 1.251, 4.062], [1.76, 1.815, 8.642]], "Si": [[3.422, 1.808, 3.776], [9.156, 4.354, 11.624], [5.881, 10.552, 9.312], [3.938, 6.614, 2.685], [0.274, 1.218, 8.17], [6.283, 3.567, 11.647], [2.385, 5.315, 10.964], [8.445, 2.703, 3.923], [4.935, 1.543, 10.039], [3.718, 8.774, 4.586], [6.499, 6.592, 1.189], [11.359, 2.018, 11.777], [2.147, 2.511, 10.057], [5.694, 3.891, 8.602], [0.901, 1.803, 5.401], [10.855, 3.881, 5.085], [8.716, 9.979, 9.042], [6.317, 1.54, 3.676], [1.305, 7.975, 3.078], [8.782, 5.589, 2.686], [4.615, 6.405, 9.227], [3.771, 3.855, 1.624], [4.908, 8.483, 7.239], [11.111, 2.136, 2.982], [6.785, 8.124, 10.491], [11.304, 11.126, 10.373], [4.53, 11.042, 2.825], [10.852, 6.834, 4.637]]}}, "structure_relaxed_by_dft": {"cubic_cell_side_angstrom": 11.765, "positions_angstrom": {"K": [[8.318, 6.305, 7.965], [7.981, 9.234, 5.315], [2.569, 4.242, 6.863], [8.386, 1.666, 7.499], [3.717, 0.155, 6.953], [1.234, 11.08, 1.725], [11.231, 4.634, 9.145], [0.251, 5.344, 1.582], [11.548, 9.752, 6.756], [6.148, 5.309, 5.273], [10.712, 7.995, 11.634], [2.85, 8.843, 11.47]], "O": [[0.544, 10.198, 11.16], [0.667, 0.649, 6.553], [0.302, 3.159, 5.852], [11.703, 1.884, 1.499], [4.675, 5.112, 8.144], [9.855, 6.516, 3.37], [9.492, 2.864, 5.257], [5.74, 9.334, 10.403], [10.233, 7.937, 5.631], [11.26, 3.677, 3.49], [10.435, 3.39, 11.523], [6.146, 7.66, 6.53], [4.072, 7.66, 8.305], [2.891, 2.74, 2.497], [0.939, 2.317, 10.967], [6.077, 1.899, 10.957], [10.858, 2.189, 8.265], [3.429, 1.831, 10.564], [8.385, 4.386, 3.761], [7.078, 2.616, 2.713], [6.136, 6.841, 9.645], [9.188, 5.447, 10.423], [3.768, 8.976, 6.146], [7.878, 3.342, 11.704], [4.71, 9.854, 3.889], [7.398, 1.57, 4.781], [5.803, 4.206, 10.148], [9.901, 10.261, 10.056], [9.116, 10.05, 7.492], [2.305, 4.125, 9.695], [0.271, 8.641, 2.125], [6.992, 3.967, 7.599], [4.058, 5.005, 2.753], [2.435, 2.003, 5.074], [2.386, 7.047, 2.277], [3.947, 10.469, 1.36], [9.304, 5.119, 1.304], [7.132, 7.686, 0.193], [2.723, 4.536, 0.524], [4.983, 2.385, 8.511], [3.66, 6.228, 10.435], [4.184, 7.24, 4.149], [4.857, 2.195, 4.226], [6.322, 5.152, 0.553], [3.282, 0.233, 3.406], [5.834, 0.158, 2.894], [4.989, 3.178, 0.933], [7.419, 11.036, 9.266], [5.435, 9.91, 7.843], [0.546, 6.88, 4.166], [2.176, 8.967, 4.058], [4.974, 7.189, 1.6], [9.477, 1.857, 2.924], [4.869, 11.738, 9.518], [8.112, 8.535, 9.58], [1.021, 6.113, 10.959], [7.36, 6.509, 2.55], [10.707, 5.347, 5.573], [10.719, 0.659, 11.151], [0.156, 11.546, 8.912], [0.136, 1.195, 3.989], [1.77, 1.877, 8.484]], "Si": [[3.361, 1.803, 3.731], [9.093, 4.389, 11.584], [5.889, 10.516, 9.289], [3.898, 6.618, 2.661], [0.275, 1.189, 8.114], [6.249, 3.539, 11.613], [2.368, 5.317, 10.87], [8.38, 2.682, 3.882], [4.911, 1.542, 9.96], [3.716, 8.771, 4.547], [6.444, 6.579, 1.185], [11.289, 2.052, 11.684], [2.135, 2.522, 9.941], [5.76, 3.877, 8.563], [0.85, 1.709, 5.352], [10.772, 3.825, 5.083], [8.699, 9.999, 8.995], [6.247, 1.559, 3.585], [1.247, 7.955, 3.12], [8.703, 5.586, 2.723], [4.647, 6.4, 9.163], [3.727, 3.855, 1.609], [4.965, 8.468, 7.176], [11.046, 2.137, 2.933], [6.809, 8.086, 10.434], [11.282, 11.075, 10.371], [4.467, 11.004, 2.718], [10.752, 6.788, 4.717]]}}, "run_times": ["melt and quench on the learned potential PET-MAD-S 1.6 (with VASP's single points, to correct its pressure), 6 runs (96 to 102 atoms): 4,442 to 5,546 s each on 4 vCPUs (AMD EPYC).", "r²SCAN+rVV10 relaxation in VASP, 6 runs (96 to 102 atoms): 857 to 1,317 s each on 16 vCPUs (AMD EPYC, Intel Xeon).", "r²SCAN response to a field in VASP, 4 runs (96 to 102 atoms): 1,361 to 2,295 s each on 16 vCPUs (AMD EPYC).", "r²SCAN+rVV10 force constants in VASP, 4 runs (96 to 102 atoms): 582 to 847 s each on 16 vCPUs (AMD EPYC, Intel Xeon).", "r²SCAN+rVV10 elastic constants in VASP, 6 runs (96 to 102 atoms): 963 to 1,535 s each on 16 vCPUs (AMD EPYC, Intel Xeon).", "HSE06 levels in VASP, 4 runs (96 to 102 atoms): 131 to 161 s each on 16 vCPUs (AMD EPYC, Intel Xeon).", "r²SCAN optical spectrum in VASP, 4 runs (96 to 102 atoms): 603 to 1,096 s each on 16 vCPUs (AMD EPYC).", "a step, with no result: 4,397 s on 16 vCPUs (AMD EPYC)."]}